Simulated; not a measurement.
{"formula": "Si", "space_group": "Cmcm", "property": "effective masses", "method": {"name": "r²SCAN without spin–orbit coupling or phonons, as the bare bands' conductivity masses, averaged over each edge's carriers at 300 K", "program": "The DFT code and BoltzTraP2 26.3.1", "known_error": "In our tests against HSE06 with spin–orbit coupling, r²SCAN's mean masses were 8% off for the electrons of 12 semiconductors and 13% off for the holes of nine, which were mostly too light."}, "notes": ["A carrier's mass is the harmonic mean over directions.", "The distance to the next band is the least at one k-point, among the states within 0.1 eV of the edge.", "Coordinates of k are in the reciprocal axes of the conventional cell.", "The remaining notes are on the crystal's structure and ground state.", "A crystal with this formula and space group has been made, but this one began from another, predicted structure, and needn't have the same arrangement of atoms.", "The gap in r²SCAN is typically 20 to 30% too narrow, by our tests."], "caution": "The crystal's structure or ground state is in some doubt; see the notes after the results.", "structure": {"cell": {"a": 3.844, "b": 17.327, "c": 7.459}, "sites": [["Si", "4c", 0, 0.1985, 0.25], ["Si", "4c", 0, 0.7765, 0.25], ["Si", "8f", 0, 0.1312, 0.5205], ["Si", "8f", 0, 0.4428, 0.086]], "relaxed_in": "r²SCAN", "starting_structure": "a calculated one from the Open Quantum Materials Database"}, "values": {"electron_mass_mₑ": 0.32, "electron_masses_by_direction_mₑ": {"along a": 0.12, "along c": 0.94, "along b": 2.4}, "electron_density_of_states_mass_mₑ": 0.87, "effective_density_of_conduction_states_at_300_K_per_cm3": 2e+19, "conduction_bottom_at": "near k = (0, 0.5, 0)", "distance_to_the_next_conduction_band_eV": 0.09, "hole_mass_mₑ": 0.3, "hole_masses_by_direction_mₑ": {"along a": 0.16, "along b": 0.51, "along c": 0.61}, "hole_density_of_states_mass_mₑ": 0.81, "effective_density_of_valence_states_at_300_K_per_cm3": 1.8e+19, "valence_top_at": "Γ", "distance_to_the_next_valence_band_eV": 0.0}, "measured": ["Measured on Si (phase not stated): electron mass 0.19 m_e (smallest effective mass).", "Measured on Si (phase not stated): electron mass 0.19 m_e (light electrons (smaller of two masses)).", "Measured on Si (phase not stated): electron mass 0.19 m_e (lowest value of the anisotropic mass).", "Measured on Si (Fd-3m): electron mass 0.26 mₑ (a conductivity mass).", "Measured on Si (phase not stated): hole mass 0.16 m_e (smallest effective mass).", "Measured on Si (diamond, Fd-3m): hole mass 0.52 m_e (300 K).", "Measured on Si (Fd-3m): hole mass 0.49 m_e (300 K).", "Measured on Si (Fd-3m): hole mass 0.54 m_e.", "Measured on Si (diamond, Fd-3m): hole mass 0.5 m_e (298 K).", "Measured on Si (phase not stated): hole mass 0.56 m_e (4.2 K).", "Measured on Si (Fd-3m): hole mass 0.5 m_e (density-of-states)."], "ground_state": {"method": "r²SCAN", "program": "dft", "energy_above_hull_meV_per_atom": 48, "magnetic_order": "none"}, "notes_on_the_results": {"notes": ["The remaining notes are on the crystal's structure and ground state.", "Another structure of this formula, a measured one (COD 4104917) in space group Fd-3m, lies 48 meV per atom below the crystal."]}, "run_times": {"this_property": ["r²SCAN single point with band energies, 2 runs (12 atoms, 40 k-points): 7 s (bands at 1 k-point) and 13 s (bands at 51 k-points) on 4 vCPUs (AMD EPYC).", "r²SCAN single point with band energies, 5 runs (12 atoms, 40 k-points): from 5 s (bands at 250 k-points) to 9 s (bands at 320 k-points) on 16 vCPUs (AMD EPYC), summing to 39 s.", "BoltzTraP2, band interpolation and Boltzmann transport (12 atoms, 6 bands, 773 irreducible k-points): 23 s on 4 vCPUs (AMD EPYC).", "Together these used 13 vCPU-minutes."]}}